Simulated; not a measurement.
{"formula": "C20H19ClN2O", "space_group": "P1", "property": "effective masses", "method": {"name": "r²SCAN+rVV10 without spin–orbit coupling or phonons, as the bare bands' conductivity masses, averaged over each edge's carriers at 300 K", "program": "The DFT code and BoltzTraP2 26.3.1"}, "notes": ["A carrier's mass is the harmonic mean over directions.", "The distance to the next band is the least at one k-point, among the states within 0.1 eV of the edge.", "A density-of-states mass gives the effective density of states at 300 K, and can lie under the conductivity mass where a band isn't parabolic.", "Values are capped at 50 mₑ. A heavier mass is only rough, and the interpolation's noise can make it far too light.", "Coordinates of k are in the reciprocal axes of the conventional cell.", "The remaining notes are on the crystal's structure and ground state.", "In a crystal of molecules, the gap in r²SCAN+rVV10 was typically 35 to 45% narrower than by G₀W₀ in our tests."], "caution": "Some of these results are doubtful; see the notes after them.", "values": {"electron_mass_mₑ": 9.9, "electron_masses_by_direction_mₑ": {"along a": 3.4, "at 13° from b": "over 50", "normal to the ab plane": "over 50"}, "electron_density_of_states_mass_mₑ": 9.8, "effective_density_of_conduction_states_at_300_K_per_cm3": 7.7e+20, "conduction_bottom_at": "zone-boundary point k = (0.5, 0.5, 0.5)", "distance_to_the_next_conduction_band_eV": 0.95, "hole_mass_mₑ": 20, "hole_masses_by_direction_mₑ": {"at 18° from [10−1]": 14, "at 16° from [101]": 17, "at 8° from the normal to the ac plane": "over 50"}, "hole_density_of_states_mass_mₑ": 12, "effective_density_of_valence_states_at_300_K_per_cm3": 1e+21, "valence_top_at": "zone-boundary point k = (0.5, 0, 0)", "distance_to_the_next_valence_band_eV": 0.04}, "structure": {"cell": {"a": 5.301, "b": 8.63, "c": 9.415, "alpha": 74.1, "beta": 82.15, "gamma": 76.86}, "sites": [["C", "1a", 0, 0, 0], ["C", "1a", 0.0326, 0.3691, 0.1957], ["C", "1a", 0.0658, 0.5653, 0.33], ["C", "1a", 0.0927, 0.9578, 0.8657], ["C", "1a", 0.1386, 0.9383, 0.1252], ["C", "1a", 0.2366, 0.259, 0.2689], ["C", "1a", 0.2727, 0.455, 0.4003], ["C", "1a", 0.3273, 0.8502, 0.8515], ["C", "1a", 0.3601, 0.3021, 0.3695], ["C", "1a", 0.3757, 0.8321, 0.1102], ["C", "1a", 0.4477, 0.3009, 0.8706], ["C", "1a", 0.4647, 0.7878, 0.9771], ["C", "1a", 0.5431, 0.4125, 0.9209], ["C", "1a", 0.5569, 0.2585, 0.7403], ["C", "1a", 0.7386, 0.6441, 0.1473], ["C", "1a", 0.7455, 0.4838, 0.8398], ["C", "1a", 0.762, 0.3283, 0.6599], ["C", "1a", 0.8539, 0.4413, 0.7089], ["C", "1a", 0.8544, 0.6072, 0.8868], ["C", "1a", 0.9489, 0.5249, 0.224], ["H", "1a", 0.062, 0.9663, 0.2303], ["H", "1a", 0.3011, 0.1386, 0.2474], ["H", "1a", 0.2788, 0.822, 0.5025], ["H", "1a", 0.2888, 0.246, 0.9336], ["H", "1a", 0.3669, 0.4894, 0.479], ["H", "1a", 0.3958, 0.8143, 0.7492], ["H", "1a", 0.5222, 0.2152, 0.4238], ["H", "1a", 0.4585, 0.4434, 0.0236], ["H", "1a", 0.4849, 0.1702, 0.702], ["H", "1a", 0.5784, 0.8206, 0.5065], ["H", "1a", 0.5269, 0.7429, 0.3258], ["H", "1a", 0.8502, 0.2934, 0.5593], ["H", "1a", 0.813, 0.0821, 0.0058], ["H", "1a", 0.8729, 0.7121, 0.7919], ["H", "1a", 0.9351, 0.3335, 0.1191], ["H", "1a", 1.0099, 0.4985, 0.6455], ["H", "1a", 0.9983, 0.684, 0.3556], ["H", "1a", 0.9769, 0.0067, 0.7712], ["H", "1a", 1.0485, 0.5548, 0.9247], ["O", "1a", 0.4559, 0.7584, 0.4892], ["N", "1a", 0.5535, 0.7429, 0.2113], ["N", "1a", 0.6924, 0.6716, 0.0038], ["Cl", "1a", 0.8813, 0.9332, 0.5193]], "relaxed_in": "r²SCAN+rVV10", "starting_structure": "a measured one from the Crystallography Open Database"}, "ground_state": {"method": "r²SCAN+rVV10", "program": "dft", "energy_above_hull_meV_per_atom": 158, "magnetic_order": "none"}, "notes_on_the_results": {"notes": ["The conduction band comes within 0.02 eV of its bottom at a point near k = (0.5, 0.33, 0.08) too.", "Electrons, whose edge lies at the zone-boundary point k = (0.5, 0.5, 0.5): 3.39 mₑ along a, 190 at 13° from b and 370 normal to the ab plane, with a harmonic mean of 9.90. Their band comes within 0.02 eV of that edge at a point near k = (0.5, 0.33, 0.08), where the gap counts as direct. Their density-of-states mass, with all bands and valleys, is 9.81 mₑ. At the edge's own wavevector, the next band lies 1.16 eV higher. Among the states within 0.1 eV of the edge, that vertical distance falls to about 0.95 eV.", "The valence band comes within 0.02 eV of its top at a point near k = (0.5, 0.33, 0.08) too.", "Holes, whose edge lies at the zone-boundary point k = (0.5, 0, 0): 14.3 mₑ at 18° from [10−1], 16.7 at 16° from [101] and 53 at 8° from the normal to the ac plane, with a harmonic mean of 20.2. Their band comes within 0.02 eV of that edge at a point near k = (0.5, 0.33, 0.08), where the gap counts as direct. Their density-of-states mass, with all bands and valleys, is 12.0 mₑ. At the edge's own wavevector, the next band lies 0.09 eV lower. Among the states within 0.1 eV of the edge, that vertical distance falls to about 0.04 eV.", "HSE06 puts the conduction bottom at zone-boundary point k = (0.5, 0.5, 0), so the electrons' masses may differ from these.", "HSE06 puts the valence top at zone-boundary point k = (0.5, 0.5, 0), so the holes' masses may differ from these.", "The remaining notes are on the crystal's structure and ground state.", "Its volume ends 7% smaller than in the measured structure from which it began. The calculation leaves out thermal and zero-point expansion."], "on_the_method": {"known_error": "We have no test on crystals of molecules or on bands as narrow as its electrons' and holes', whose masses depend strongly on the functional, and whose real carriers often hop as small polarons."}}, "run_times": {"this_property": ["r²SCAN+rVV10 single point with band energies, 5 runs (43 atoms, 30 k-points): from 11 s (bands at 1 k-point) to 50 s (bands at 320 k-points) on 16 vCPUs, summing to 2.8 min.", "BoltzTraP2, band interpolation and Boltzmann transport (43 atoms, 7 bands, 314 irreducible k-points): 3 s on 4 vCPUs (AMD EPYC).", "Together these used 45 vCPU-minutes."]}}